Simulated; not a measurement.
{"formula": "Rb3CaMn2Br9", "space_group": "P-3m1", "property": "Bader charges", "method": {"name": "r²SCAN+U+rVV10 (U = 1.7 eV on Mn), with Bader's analysis of the density", "program": "our DFT code", "known_error": "In our tests on over 100 crystals, our DFT code's and VASP's mean charges of an element differed by 0.01 e in the median, and by about 0.3 e at most, in perchlorates, where our DFT code's match a calculation with all the electrons."}, "notes": ["A Bader charge is not an oxidation state: in a salt it's usually smaller, and in an alloy it also counts how the atoms share the space.", "Our own script averages the atoms' charges, and gives any maximum of the density on a bond between two like atoms of a non-metal or metalloid to those atoms.", "The remaining notes are on the crystal's structure and ground state.", "In our tests on five chlorides and bromides, the gap in r²SCAN with a U was up to 1.5 eV too narrow.", "r²SCAN+U+rVV10 can choose the wrong magnetic order, or give one to a crystal that really has none."], "structure": {"cell": {"a": 7.666, "c": 9.41}, "sites": [["Rb", "1a", 0, 0, 0], ["Rb", "2d", "1/3", "2/3", 0.3275], ["Ca", "1b", 0, 0, 0.5], ["Mn", "2d", "1/3", "2/3", 0.8394], ["Br", "3e", 0.5, 0, 0], ["Br", "6i", 0.1715, 0.8285, 0.6746]], "relaxed_in": "r²SCAN+U+rVV10 (U = 1.7 eV on Mn)", "starting_structure": "a calculated one from the Alexandria database"}, "values": {"mean_charges_e": {"Rb": 0.88, "Ca": 1.54, "Mn": 1.38, "Br": -0.77}, "mean_basin_volumes_Å3": {"Rb": 30.8, "Ca": 13.0, "Mn": 11.9, "Br": 38.8}}, "ground_state": {"method": "r²SCAN+U+rVV10", "program": "our DFT code", "energy_above_hull_meV_per_atom": 29, "magnetic_order": "antiferromagnetic"}, "run_times": {"this_property": ["Our DFT code, r²SCAN+U+rVV10 single point with Bader charges (15 atoms, 100 k-points, spin-polarised): 39 s on 16 vCPUs (Intel Xeon)."]}}